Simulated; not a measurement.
{"material": "TiNi₂Ga on β-Ga₂O₃(100)", "family": "contacts to zinc oxide and gallium oxide", "design": {"semiconductor": "beta-Ga2O3", "face": "(100)", "contact": "TiNi2Ga"}, "name": "TiNi₂Ga on β-Ga₂O₃(100)", "semiconductor": "beta-Ga2O3", "semiconductor_face": "(100)", "contact": "TiNi2Ga", "contact_structure": "relaxed from COD 1522461", "contact_space_group": "Fm-3m", "spin": "none, so any magnetic order is left out", "terminating_element": null, "segregated_element": null, "method": "Periodic cells of alternating semiconductor and contact, each with two interfaces and its own orientation of the contact, which takes the strain. The learned potential PET-MAD chose each cell's endings and arrangement. The DFT code then relaxed all but the semiconductor's middle in r²SCAN (PAW, 480 eV). A barrier joins r²SCAN's Fermi level to the bulk's HSE06 band edges through the electrostatic potential in that middle. It and the interface energy are means of the cell's two interfaces. The interface energy is against the bulk semiconductor and the strained contact, whose strain energy is the learned potential's, at the chemical potentials given, which are in the middle of any range that is left free, and against the pure element for any added atoms. That with no reservoir has each cell at the potentials that favour it least, of those that the two crystals allow. A relaxation has settled once its forces are under 0.12 eV/Å and the next step promises under 0.03 eV, or once they are under 0.35 eV/Å and two steps have gained under 0.03 eV.", "check_against_measurements": {"summary": "This method failed its comparison with measurements on such contacts. Against published electron barriers of 28 contacts on ZnO and β-Ga₂O₃, it was 0.57 eV off (root mean square), and 0.28 eV too low on average. The difference between two contacts was 0.75 eV off, which is worse than the 0.25 eV of predicting none, as it makes barriers vary with the metal far more than measured ones do. Compounds and interface energies are unchecked. That comparison came before the search was made to favour stoichiometric faces, and a rerun of most of its cases was still worse than predicting none. The calculated gaps of ZnO and β-Ga₂O₃ are only 2.50 and 4.19 eV, against a measured 3.35 (as quoted in Allen's thesis, University of Canterbury, 2008) and 4.88 (as quoted by Mock et al., Physical Review B 96, 245205, 2017), so hole barriers are probably too low. So these values are this method's, and aren't known to be a real contact's.", "properties": {}}, "notes": ["every interface is clean and at 0 K; the search lets the outer 3 to 4 Å of each crystal mix, which for a reactive metal can take up most or all of the contact, as that may be only 11 Å thick", "the search is short and can miss the lowest arrangement, and the barriers have no image lowering or band bending", "the k-mesh is shifted to leave out the zone's centre, so states at a band's very edge aren't sampled; a negative barrier means that the Fermi level lies in the band, and its size is rough", "in choosing the cells, any more or less O than a stoichiometric face has was priced at whichever end of the semiconductor's range of chemical potentials favours it least"], "caution": "Some of these results are doubtful; see the notes after them.", "electron_barrier_eV": 0.14, "hole_barrier_eV": 4.05, "hse06_band_gap_eV": 4.19, "interface_energy_J_per_m2": 0.0, "interface_energy_with_no_reservoir_J_per_m2": 1.92, "values_are": "means over the cells", "cells_without_a_result": 0, "barrier_standard_error_eV": 0.27, "barrier_standard_error_is": "from the 0.27 eV by which such a contact's cells usually scatter", "chemical_potentials_against_the_elements_eV": {"Ga": -0.75, "O": -2.98, "Ti": -0.75, "Ni": -0.37}, "cells": [{"contact_face": "(100)", "contact_strains_percent": [4.2, -0.4], "area_angstrom2": 35.3, "formula": "Ga46Ni16O56Ti14", "electron_barrier_eV": 0.14, "hole_barrier_eV": 4.05, "interface_energy_J_per_m2": 0.0, "rough_electron_barriers_at_the_semiconductors_upper_and_lower_faces_from_the_field_in_its_middle_eV": [-0.02, 0.29], "k_mesh": [6, 4, 1], "largest_force_eV_per_angstrom": 0.061, "relaxation_settled": true, "thickest_mixed_layer_angstrom": 1.6, "contact_atoms": 40, "contact_atoms_over_3.6_angstrom_from_the_semiconductors": 25, "structure_from_the_learned_potential": {"lattice_angstrom": [[0.0, 5.808, 0.0], [-6.077, 0.0, 0.0], [-1.271, -1.868, 43.641]], "species": ["Ti", "Ti", "Ga", "Ga", "Ni", "Ni", "Ni", "Ni", "Ga", "Ga", "Ti", "Ti", "Ga", "Ga", "O", "Ti", "Ti", "O", "O", "O", "O", "O", "O", "O", "Ga", "Ga", "Ga", "Ga", "O", "O", "O", "O", "Ga", "Ga", "Ga", "Ga", "O", "O", "O", "O", "O", "O", "O", "O", "Ga", "Ga", "Ga", "Ga", "O", "O", "O", "O", "Ga", "Ga", "Ga", "Ga", "O", "O", "O", "O", "O", "O", "O", "O", "Ga", "Ga", "Ga", "Ga", "O", "O", "O", "O", "Ga", "Ga", "Ga", "Ga", "O", "O", "O", "O", "O", "O", "O", "O", "Ga", "Ga", "Ga", "Ga", "O", "O", "O", "O", "Ga", "Ga", "Ga", "Ga", "O", "O", "O", "O", "O", "O", "O", "Ti", "Ti", "O", "Ga", "Ga", "Ti", "Ga", "Ga", "Ti", "Ni", "Ni", "Ni", "Ni", "Ti", "Ga", "Ti", "Ga", "Ni", "Ni", "Ni", "Ni", "Ga", "Ga", "Ti", "Ti", "Ni", "Ni", "Ni", "Ni"], "cartesian_positions_angstrom": [[-4.368, 3.984, -19.019], [-1.347, 1.101, -19.014], [-4.29, 1.014, -19.053], [-1.272, 3.914, -19.06], [-5.922, 5.452, -17.697], [-5.784, 2.452, -17.629], [-2.758, 5.319, -17.606], [-2.899, 2.575, -17.637], [-4.434, 4.04, -16.153], [-1.31, 0.982, -16.184], [-1.246, 3.889, -16.239], [-4.376, 0.999, -16.204], [-2.904, 2.52, -14.627], [-5.716, 1.597, -14.057], [-3.066, 5.645, -13.135], [-1.599, 4.558, -13.068], [-4.558, 4.549, -12.994], [-6.031, 3.067, -12.892], [-0.018, 5.703, -13.052], [-3.067, 3.144, -12.79], [-1.494, 4.239, -11.053], [-4.586, 4.304, -11.042], [-1.508, 1.574, -10.952], [-4.566, 1.607, -10.942], [-0.012, 2.784, -10.858], [-3.023, 2.734, -10.849], [-1.51, -0.008, -10.001], [-4.561, 0.038, -9.972], [-3.03, 0.018, -8.991], [-0.004, 0.022, -8.975], [-0.001, 2.928, -8.934], [-3.038, 2.927, -8.939], [-4.558, 2.925, -7.87], [-1.518, 2.921, -7.867], [-3.036, 5.736, -7.027], [-0.001, 5.734, -7.023], [-4.555, 4.528, -6.992], [-1.52, 4.524, -6.987], [-4.555, 1.338, -6.906], [-1.52, 1.338, -6.901], [-3.039, 0.153, -5.064], [0.001, 0.153, -5.064], [-3.038, 2.77, -4.931], [0.0, 2.77, -4.931], [-1.519, 1.561, -4.864], [-4.557, 1.561, -4.864], [-3.038, 4.38, -4.054], [0.0, 4.38, -4.054], [-1.519, 4.423, -3.02], [-4.557, 4.423, -3.02], [-1.519, 1.426, -2.931], [-4.557, 1.426, -2.931], [0.0, 1.469, -1.897], [-3.038, 1.469, -1.897], [-1.519, 4.288, -1.087], [-4.557, 4.288, -1.087], [0.0, 3.079, -1.02], [-3.038, 3.079, -1.02], [0.0, 5.69, -0.913], [-3.038, 5.69, -0.913], [-1.519, 4.504, 0.913], [-4.557, 4.504, 0.913], [-1.519, 1.308, 1.02], [-4.557, 1.308, 1.02], [0.0, 0.099, 1.087], [-3.038, 0.099, 1.087], [-1.519, 2.918, 1.897], [-4.557, 2.918, 1.897], [0.0, 2.961, 2.931], [-3.038, 2.961, 2.931], [0.0, 5.772, 3.02], [-3.038, 5.772, 3.02], [-4.557, 0.006, 4.054], [-1.519, 0.006, 4.054], [0.0, 2.826, 4.864], [-3.038, 2.826, 4.864], [-4.557, 1.616, 4.931], [-1.519, 1.616, 4.931], [-4.562, 4.234, 5.074], [-1.514, 4.234, 5.073], [-3.036, 3.05, 6.902], [-0.002, 3.046, 6.929], [-3.037, 5.668, 6.994], [-0.002, 5.656, 7.023], [-4.553, 4.457, 7.03], [-1.525, 4.455, 7.03], [-3.041, 1.468, 7.854], [-0.004, 1.457, 7.879], [-4.551, 1.459, 8.939], [-1.532, 1.455, 8.948], [-4.527, 4.361, 8.994], [-1.542, 4.364, 9.004], [0.006, 4.283, 9.938], [-3.036, 4.468, 10.055], [-4.517, 1.612, 10.842], [-1.603, 1.659, 10.843], [-0.011, 2.732, 10.934], [-3.066, 2.877, 11.012], [-5.999, -0.003, 11.048], [-3.036, 0.2, 11.106], [-4.605, 1.344, 12.821], [-1.461, 1.354, 12.85], [-1.526, 4.562, 13.131], [-0.083, -0.015, 12.907], [-3.057, 5.891, 13.419], [-4.793, 4.782, 13.847], [-1.529, 2.91, 14.12], [-4.306, 2.636, 14.231], [-5.295, 4.966, 15.955], [-5.788, 2.088, 16.151], [-2.515, 5.069, 16.139], [-2.704, 1.942, 16.139], [-1.091, 3.619, 17.564], [-4.064, 3.531, 17.552], [-0.918, 0.539, 17.546], [-4.23, 0.659, 17.631], [-2.599, 5.037, 18.924], [-2.524, 2.055, 18.946], [-5.66, 2.136, 18.96], [-5.589, 4.938, 18.986], [-4.157, 0.701, 20.372], [-1.148, 3.603, 20.383], [-0.999, 0.582, 20.382], [-4.008, 3.485, 20.374], [-5.656, 2.134, 21.779], [-2.62, 5.036, 21.78], [-2.544, 2.052, 21.777], [-5.581, 4.952, 21.78], [-4.025, 3.487, 23.176], [-0.987, 0.572, 23.174], [-1.131, 3.608, 23.183], [-4.169, 0.696, 23.166]]}, "structure_relaxed_in_r2scan": {"lattice_angstrom": [[0.0, 5.808, 0.0], [-6.077, 0.0, 0.0], [-1.267, -2.001, 43.64]], "species": ["Ti", "Ti", "Ga", "Ga", "Ni", "Ni", "Ni", "Ni", "Ga", "Ga", "Ti", "Ti", "Ga", "Ga", "O", "Ti", "Ti", "O", "O", "O", "O", "O", "O", "O", "Ga", "Ga", "Ga", "Ga", "O", "O", "O", "O", "Ga", "Ga", "Ga", "Ga", "O", "O", "O", "O", "O", "O", "O", "O", "Ga", "Ga", "Ga", "Ga", "O", "O", "O", "O", "Ga", "Ga", "Ga", "Ga", "O", "O", "O", "O", "O", "O", "O", "O", "Ga", "Ga", "Ga", "Ga", "O", "O", "O", "O", "Ga", "Ga", "Ga", "Ga", "O", "O", "O", "O", "O", "O", "O", "O", "Ga", "Ga", "Ga", "Ga", "O", "O", "O", "O", "Ga", "Ga", "Ga", "Ga", "O", "O", "O", "O", "O", "O", "O", "Ti", "Ti", "O", "Ga", "Ga", "Ti", "Ga", "Ga", "Ti", "Ni", "Ni", "Ni", "Ni", "Ti", "Ga", "Ti", "Ga", "Ni", "Ni", "Ni", "Ni", "Ga", "Ga", "Ti", "Ti", "Ni", "Ni", "Ni", "Ni"], "cartesian_positions_angstrom": [[-4.355, 4.058, -18.978], [-1.369, 1.168, -18.987], [-4.267, 1.13, -18.993], [-1.276, 4.035, -19.014], [-5.922, 5.555, -17.658], [-5.812, 2.553, -17.604], [-2.773, 5.399, -17.546], [-2.832, 2.692, -17.541], [-4.426, 4.095, -16.109], [-1.303, 1.12, -16.178], [-1.214, 4.051, -16.193], [-4.374, 1.066, -16.186], [-2.869, 2.539, -14.595], [-5.741, 1.62, -14.043], [-3.06, 5.657, -13.066], [-1.584, 4.572, -13.03], [-4.539, 4.575, -13.068], [-6.049, 3.07, -12.843], [-0.02, 5.689, -13.032], [-3.051, 3.144, -12.761], [-1.507, 4.24, -10.992], [-4.576, 4.263, -11.003], [-1.512, 1.597, -10.889], [-4.567, 1.6, -10.893], [-0.0, 2.803, -10.863], [-3.04, 2.762, -10.844], [-1.514, 0.004, -9.979], [-4.561, 0.008, -9.978], [-3.037, 0.01, -8.958], [-0.0, 0.014, -8.947], [0.0, 2.923, -8.9], [-3.041, 2.921, -8.9], [-4.56, 2.925, -7.859], [-1.519, 2.924, -7.863], [-3.038, 5.73, -7.024], [-0.0, 5.728, -7.02], [-4.557, 4.52, -6.942], [-1.52, 4.519, -6.943], [-4.557, 1.334, -6.874], [-1.52, 1.334, -6.874], [-3.038, 0.162, -5.029], [-0.001, 0.162, -5.029], [-3.038, 2.77, -4.931], [0.0, 2.77, -4.931], [-1.519, 1.561, -4.864], [-4.557, 1.561, -4.864], [-3.038, 4.38, -4.054], [0.0, 4.38, -4.054], [-1.519, 4.423, -3.02], [-4.557, 4.423, -3.02], [-1.519, 1.426, -2.931], [-4.557, 1.426, -2.931], [0.0, 1.469, -1.897], [-3.038, 1.469, -1.897], [-1.519, 4.288, -1.087], [-4.557, 4.288, -1.087], [0.0, 3.079, -1.02], [-3.038, 3.079, -1.02], [0.0, 5.69, -0.913], [-3.038, 5.69, -0.913], [-1.519, 4.504, 0.913], [-4.557, 4.504, 0.913], [-1.519, 1.308, 1.02], [-4.557, 1.308, 1.02], [0.0, 0.099, 1.087], [-3.038, 0.099, 1.087], [-1.519, 2.918, 1.897], [-4.557, 2.918, 1.897], [0.0, 2.961, 2.931], [-3.038, 2.961, 2.931], [0.0, 5.772, 3.02], [-3.038, 5.772, 3.02], [-4.557, 0.006, 4.054], [-1.519, 0.006, 4.054], [0.0, 2.826, 4.864], [-3.038, 2.826, 4.864], [-4.557, 1.616, 4.931], [-1.519, 1.616, 4.931], [-4.559, 4.226, 5.037], [-1.518, 4.226, 5.036], [-3.037, 3.049, 6.871], [-0.002, 3.048, 6.881], [-3.037, 5.673, 6.952], [-0.002, 5.67, 6.955], [-4.556, 4.462, 7.024], [-1.52, 4.461, 7.024], [-3.04, 1.464, 7.856], [-0.005, 1.457, 7.866], [-4.558, 1.466, 8.899], [-1.525, 1.466, 8.91], [-4.549, 4.375, 8.953], [-1.52, 4.376, 8.959], [0.005, 4.31, 9.962], [-3.035, 4.456, 10.004], [-4.512, 1.578, 10.84], [-1.597, 1.617, 10.852], [-0.006, 2.728, 10.892], [-3.061, 2.86, 10.922], [-6.026, 0.036, 11.033], [-3.032, 0.199, 10.996], [-4.559, 1.323, 12.786], [-1.514, 1.385, 12.826], [-1.507, 4.621, 13.241], [-0.106, 0.06, 12.973], [-3.108, 5.832, 13.564], [-4.903, 4.966, 14.035], [-1.531, 2.905, 14.162], [-4.283, 2.501, 14.293], [-5.291, 4.946, 16.042], [-5.775, 2.032, 16.178], [-2.57, 4.923, 16.225], [-2.67, 1.816, 16.167], [-0.981, 3.606, 17.545], [-4.132, 3.399, 17.625], [-0.893, 0.423, 17.485], [-4.201, 0.641, 17.678], [-2.594, 4.966, 18.978], [-2.488, 2.026, 18.959], [-5.688, 2.05, 19.019], [-5.565, 4.913, 19.026], [-4.094, 0.654, 20.407], [-1.104, 3.574, 20.408], [-1.058, 0.515, 20.442], [-4.047, 3.424, 20.41], [-5.665, 2.057, 21.826], [-2.62, 4.951, 21.828], [-2.519, 2.03, 21.808], [-5.569, 4.938, 21.821], [-4.078, 3.438, 23.209], [-1.034, 0.531, 23.25], [-1.066, 3.566, 23.248], [-4.108, 0.654, 23.201]]}}], "notes_on_the_results": {"notes": ["in cell 1 one or more of the contact's atoms have at least four O neighbours, as in their oxide, which the mixed layer's thickness can miss; the barrier is that of this reacted interface", "at electron barriers under 0.31 eV the Fermi level is inside r²SCAN's own conduction band, whose electrons may hold the barrier up", "in its cell the two crystals have mixed, so the interface isn't abrupt: the barrier there is that of the mixed layer found, and not of the contact's own crystal and face, and the interface energy includes the heat of that reaction, as far as this thin cell and short search let it go", "the search could add or remove atoms at the chemical potentials given, as if from a reservoir, and the interface energy includes what that gained; had the two crystals been their only source, with pure elements left over, the same cells would give 1.92 J/m², or less if those elements reacted in turn", "the valence edge is the highest level on the k-mesh, without spin–orbit coupling, so the gap and the hole barrier may be a little over this method's converged values"]}, "run_times": ["structure search with the learned potential PET-MAD (132 atoms): 882 s on 16 vCPUs (AMD EPYC).", "r²SCAN relaxation (132 atoms): 222 s on 16 vCPUs (Intel Xeon).", "r²SCAN single point (132 atoms): 972 s on 16 vCPUs (Intel Xeon)."]}